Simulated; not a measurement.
{"formula": "BaZnSiO4", "space_group": "P6_3", "property": "Raman spectrum", "method": {"name": "harmonic modes at Γ, from force constants, Born charges and Raman tensors by perturbation theory in r²SCAN, with Placzek's formula for a powder's areas at 532 nm and 300 K, off resonance", "program": "The DFT code, with our own scripts for the modes, their symmetries and their areas", "known_error": "In our tests on 40 insulators, half of 110 measured Raman lines were met within 1.4%, and nine in ten within 7%; the line of largest area was the one that is measured strongest in 8 of 10 crystals (whose spectra we took from memory), and no efficiency was set against a measured one."}, "notes": ["Strongest means of largest area. Widths aren't calculated, and a narrow line may stand taller.", "Only a few kinds of bond are examined in naming a mode's motion, so it may also stretch others.", "Polar modes are given at their transverse frequencies, with only the Raman area that is scattered within about 15 cm⁻¹ of those. Their longitudinal and oblique waves scatter at other frequencies, and are left out of the lines, the total and the shares.", "Stability away from Γ wasn't calculated.", "The remaining notes are on the crystal's structure and ground state.", "The gap in r²SCAN is typically 20 to 30% too narrow, by our tests."], "caution": "Some of these results are doubtful; see the notes after them.", "values": {"lines_allowed_by_symmetry": 61, "strongest_line_cm-1": 410, "strongest_line_percent_of_area": 15, "strongest_line_efficiency_1e-9_per_cm_per_sr": 20, "total_efficiency_1e-9_per_cm_per_sr": 140, "lines": [{"frequency_cm-1": 17, "symmetry": "E1", "area_percent_of_strongest": null, "kinetic_energy_and_motion": "O 52%, Ba 36%"}, {"frequency_cm-1": 50, "symmetry": "E2", "area_percent_of_strongest": null, "kinetic_energy_and_motion": "Ba 56%, O 26%"}, {"frequency_cm-1": 65, "symmetry": "A", "area_percent_of_strongest": 22, "kinetic_energy_and_motion": "Ba 82%"}, {"frequency_cm-1": 73, "symmetry": "E1", "area_percent_of_strongest": 5, "kinetic_energy_and_motion": "Ba 60%, O 29%"}, {"frequency_cm-1": 75, "symmetry": "E2", "area_percent_of_strongest": 6, "kinetic_energy_and_motion": "Ba 54%, O 27%, Zn 16%"}, {"frequency_cm-1": 84, "symmetry": "E2", "area_percent_of_strongest": 6, "kinetic_energy_and_motion": "Ba 49%, Zn 25%, O 23%"}, {"frequency_cm-1": 84, "symmetry": "A", "area_percent_of_strongest": 10, "kinetic_energy_and_motion": "Ba 60%, O 27%"}, {"frequency_cm-1": 85, "symmetry": "E1", "area_percent_of_strongest": 53, "kinetic_energy_and_motion": "Ba 55%, O 30%"}, {"frequency_cm-1": 87, "symmetry": "E2", "area_percent_of_strongest": 28, "kinetic_energy_and_motion": "Ba 84%"}, {"frequency_cm-1": 104, "symmetry": "A", "area_percent_of_strongest": 3, "kinetic_energy_and_motion": "Ba 39%, O 31%, Zn 24%"}, {"frequency_cm-1": 111, "symmetry": "E1", "area_percent_of_strongest": 20, "kinetic_energy_and_motion": "O 46%, Ba 37%"}, {"frequency_cm-1": 113, "symmetry": "E2", "area_percent_of_strongest": 3, "kinetic_energy_and_motion": "O 45%, Ba 26%, Zn 24%"}, {"frequency_cm-1": 123, "symmetry": "A", "area_percent_of_strongest": 2, "kinetic_energy_and_motion": "Ba 41%, O 30%, Zn 17%"}, {"frequency_cm-1": 131, "symmetry": "E1", "area_percent_of_strongest": 7, "kinetic_energy_and_motion": "Zn 50%, O 25%, Ba 16%"}, {"frequency_cm-1": 136, "symmetry": "E2", "area_percent_of_strongest": 13, "kinetic_energy_and_motion": "O 48%, Zn 35%"}, {"frequency_cm-1": 139, "symmetry": "A", "area_percent_of_strongest": 8, "kinetic_energy_and_motion": "Zn 40%, O 39%"}, {"frequency_cm-1": 142, "symmetry": "A", "area_percent_of_strongest": 4, "kinetic_energy_and_motion": "Zn 47%, O 34%, Ba 15%"}, {"frequency_cm-1": 146, "symmetry": "E1", "area_percent_of_strongest": 2, "kinetic_energy_and_motion": "Zn 42%, O 28%, Ba 27%"}, {"frequency_cm-1": 168, "symmetry": "E2", "area_percent_of_strongest": 32, "kinetic_energy_and_motion": "O 59%, Zn 35%"}, {"frequency_cm-1": 177, "symmetry": "E1", "area_percent_of_strongest": 8, "kinetic_energy_and_motion": "O 47%, Zn 30%, Ba 19%"}, {"frequency_cm-1": 179, "symmetry": "E2", "area_percent_of_strongest": 6, "kinetic_energy_and_motion": "O 44%, Zn 36%"}, {"frequency_cm-1": 185, "symmetry": "A", "area_percent_of_strongest": 14, "kinetic_energy_and_motion": "O 74%, Zn 24%; turns SiO₄ groups"}, {"frequency_cm-1": 220, "symmetry": "E2", "area_percent_of_strongest": 14, "kinetic_energy_and_motion": "O 58%, Zn 19%, Si 18%; shifts SiO₄ groups"}, {"frequency_cm-1": 230, "symmetry": "E1", "area_percent_of_strongest": 20, "kinetic_energy_and_motion": "O 73%"}, {"frequency_cm-1": 237, "symmetry": "A", "area_percent_of_strongest": 9, "kinetic_energy_and_motion": "O 48%, Zn 44%"}, {"frequency_cm-1": 244, "symmetry": "E2", "area_percent_of_strongest": 8, "kinetic_energy_and_motion": "O 66%, Zn 21%"}, {"frequency_cm-1": 245, "symmetry": "E1", "area_percent_of_strongest": 7, "kinetic_energy_and_motion": "O 59%, Zn 28%"}, {"frequency_cm-1": 259, "symmetry": "E2", "area_percent_of_strongest": 29, "kinetic_energy_and_motion": "O 61%, Zn 25%"}, {"frequency_cm-1": 265, "symmetry": "A", "area_percent_of_strongest": 5, "kinetic_energy_and_motion": "O 70%, Si 19%"}, {"frequency_cm-1": 266, "symmetry": "E1", "area_percent_of_strongest": 2, "kinetic_energy_and_motion": "O 46%, Zn 38%, Si 16%"}, {"frequency_cm-1": 289, "symmetry": "A", "area_percent_of_strongest": 4, "kinetic_energy_and_motion": "O 58%, Zn 23%, Si 16%"}, {"frequency_cm-1": 362, "symmetry": "E2", "area_percent_of_strongest": 3, "kinetic_energy_and_motion": "O 76%, Zn 17%"}, {"frequency_cm-1": 369, "symmetry": "E1", "area_percent_of_strongest": 9, "kinetic_energy_and_motion": "O 76%, Zn 17%"}, {"frequency_cm-1": 375, "symmetry": "A", "area_percent_of_strongest": 51, "kinetic_energy_and_motion": "O 82%"}, {"frequency_cm-1": 390, "symmetry": "E2", "area_percent_of_strongest": 3, "kinetic_energy_and_motion": "O 87%"}, {"frequency_cm-1": 396, "symmetry": "E1", "area_percent_of_strongest": 9, "kinetic_energy_and_motion": "O 91%; bends SiO₄ groups"}, {"frequency_cm-1": 407, "symmetry": "E2", "area_percent_of_strongest": 3, "kinetic_energy_and_motion": "O 85%; bends SiO₄ groups"}, {"frequency_cm-1": 410, "symmetry": "A", "area_percent_of_strongest": 100, "kinetic_energy_and_motion": "O 93%; turns SiO₄ groups"}, {"frequency_cm-1": 414, "symmetry": "E1", "area_percent_of_strongest": 14, "kinetic_energy_and_motion": "O 89%; bends SiO₄ groups"}, {"frequency_cm-1": 431, "symmetry": "A", "area_percent_of_strongest": 5, "kinetic_energy_and_motion": "O 92%; bends SiO₄ groups"}, {"frequency_cm-1": 495, "symmetry": "E1", "area_percent_of_strongest": "<1", "kinetic_energy_and_motion": "O 59%, Si 38%; bends SiO₄ groups"}, {"frequency_cm-1": 497, "symmetry": "A", "area_percent_of_strongest": 2, "kinetic_energy_and_motion": "O 61%, Si 36%; bends SiO₄ groups"}, {"frequency_cm-1": 500, "symmetry": "E2", "area_percent_of_strongest": 1, "kinetic_energy_and_motion": "O 60%, Si 34%; bends SiO₄ groups"}, {"frequency_cm-1": 543, "symmetry": "E1", "area_percent_of_strongest": 2, "kinetic_energy_and_motion": "O 74%, Si 23%; bends SiO₄ groups"}, {"frequency_cm-1": 547, "symmetry": "E2", "area_percent_of_strongest": 2, "kinetic_energy_and_motion": "O 75%, Si 23%; bends SiO₄ groups"}, {"frequency_cm-1": 548, "symmetry": "A", "area_percent_of_strongest": "<1", "kinetic_energy_and_motion": "O 75%, Si 19%; bends SiO₄ groups"}, {"frequency_cm-1": 552, "symmetry": "E2", "area_percent_of_strongest": "<1", "kinetic_energy_and_motion": "O 75%, Si 21%; bends SiO₄ groups"}, {"frequency_cm-1": 553, "symmetry": "E1", "area_percent_of_strongest": 1, "kinetic_energy_and_motion": "O 75%, Si 22%; bends SiO₄ groups"}, {"frequency_cm-1": 571, "symmetry": "A", "area_percent_of_strongest": "<1", "kinetic_energy_and_motion": "O 80%; bends SiO₄ groups"}, {"frequency_cm-1": 865, "symmetry": "E2", "area_percent_of_strongest": "<1", "kinetic_energy_and_motion": "O 94%; stretches Si–O"}, {"frequency_cm-1": 865, "symmetry": "A", "area_percent_of_strongest": 63, "kinetic_energy_and_motion": "O 89%; stretches Si–O"}, {"frequency_cm-1": 867, "symmetry": "E1", "area_percent_of_strongest": 20, "kinetic_energy_and_motion": "O 92%; stretches Si–O"}, {"frequency_cm-1": 896, "symmetry": "E1", "area_percent_of_strongest": 7, "kinetic_energy_and_motion": "O 60%, Si 40%; stretches Si–O antisymmetrically"}, {"frequency_cm-1": 900, "symmetry": "E2", "area_percent_of_strongest": 6, "kinetic_energy_and_motion": "O 59%, Si 41%; stretches Si–O antisymmetrically"}, {"frequency_cm-1": 905, "symmetry": "A", "area_percent_of_strongest": 3, "kinetic_energy_and_motion": "O 61%, Si 39%; stretches Si–O antisymmetrically"}, {"frequency_cm-1": 912, "symmetry": "E2", "area_percent_of_strongest": 1, "kinetic_energy_and_motion": "O 62%, Si 38%; stretches Si–O antisymmetrically"}, {"frequency_cm-1": 912, "symmetry": "E1", "area_percent_of_strongest": 4, "kinetic_energy_and_motion": "O 65%, Si 35%; stretches Si–O antisymmetrically"}, {"frequency_cm-1": 917, "symmetry": "A", "area_percent_of_strongest": 12, "kinetic_energy_and_motion": "O 66%, Si 34%; stretches Si–O antisymmetrically"}, {"frequency_cm-1": 938, "symmetry": "A", "area_percent_of_strongest": 5, "kinetic_energy_and_motion": "O 58%, Si 42%; stretches Si–O antisymmetrically"}, {"frequency_cm-1": 971, "symmetry": "E1", "area_percent_of_strongest": 2, "kinetic_energy_and_motion": "O 62%, Si 38%; stretches Si–O antisymmetrically"}, {"frequency_cm-1": 971, "symmetry": "E2", "area_percent_of_strongest": 2, "kinetic_energy_and_motion": "O 63%, Si 37%; stretches Si–O antisymmetrically"}], "optical_modes_by_where_symmetry_allows_them": {"Raman": "21E2", "Raman and infrared": "20A + 20E1", "neither Raman nor infrared": "21B"}, "mean_electronic_permittivity": 3.01}, "structure": {"cell": {"a": 9.097, "c": 8.727}, "sites": [["Ba", "2a", 0, 0, 0], ["Ba", "2b", "1/3", "2/3", 0.0291], ["Ba", "2b", "1/3", "2/3", 0.5301], ["Zn", "6c", 0.0107, 0.3299, 0.2171], ["Si", "6c", 0.0119, 0.3399, 0.8185], ["O", "6c", 0.0657, 0.3486, 0.9979], ["O", "6c", 0.0882, 0.2344, 0.7297], ["O", "6c", 0.0957, 0.5349, 0.757], ["O", "6c", 0.1945, 0.7616, 0.3009]], "relaxed_in": "r²SCAN", "starting_structure": "a calculated one from the Materials Project"}, "ground_state": {"method": "r²SCAN", "program": "dft", "energy_above_hull_meV_per_atom": 10, "magnetic_order": "none"}, "notes_on_the_results": {"notes": ["Its lines under 50 cm⁻¹ aren't counted among the strongest, in the shares or in the efficiencies. They lie close to the laser's own line, and their areas go nearly as the inverse square of an unsure frequency. As calculated, and in percent of the strongest line above 50 cm⁻¹, those areas are 662 at 17 and 50 at 50 cm⁻¹.", "In the vibration at 410 cm⁻¹, with the largest move of an atom taken as 0.1 Å, the first-order changes of length include +0.01 to +0.08 Å for Zn–O (1.94 to 1.96 Å long, and changing most at 1.94) and −0.08 to +0.03 Å for Ba–O (2.71 to 3.03 Å long, and changing most at 2.74).", "For the three strongest lines above 50 cm⁻¹, the sites with at least 15% of the kinetic energy are: O2 (50%) and O3 (26%) in the A line at 410 cm⁻¹; O4 (32%), O3 (28%) and O2 (28%) in the A line at 865 cm⁻¹; Ba1 (37%) in the E1 line at 85 cm⁻¹. An element's sites are numbered in the structure's order.", "The lowest frequency is too near zero to tell whether the crystal would distort, since for such a vibration a real one under 20 cm⁻¹ can't be told from an imaginary one.", "The polar mode at 17 cm⁻¹ is so soft that a small error in the forces would move it far."]}, "run_times": {"this_property": ["r²SCAN DFPT Γ-point phonons, permittivity and Born charges with their ground state (42 atoms, 3×3×3 k-mesh, further k-points of its own for the field's response): 4.0 min on 16 vCPUs (AMD EPYC).", "r²SCAN DFPT Raman tensors and χ⁽²⁾ with their ground state (42 atoms, 2×2×2 k-mesh, 3×3×3 k-mesh for the density and further k-points of its own for the field's response): 3.6 min on 16 vCPUs (AMD EPYC).", "Together these used 2.0 vCPU-hours."]}}